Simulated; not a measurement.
{"molecule": "Ru(CO)(NH3)", "what": "The cross section and rate for the ionisation of ammine(carbonyl)ruthenium by electrons, with its polarisability, in the gas", "formula": "CH3NORu", "ligands": {"CO": "carbonyl", "NH3": "ammine"}, "about": "Each species is calculated as one molecule in vacuum, in its lowest form found. Molecules are chosen to fill series, and some have never been made.", "series": ["The ions of M(CO)(NH3), in the gas", "The ions of Ru(CO)L (L neutral), in the gas", "The ions of Ru(CO)ₙ(NH3), in the gas"], "method": {"structure": "The lowest form found of the neutral, a triplet, from starts that the learned potential OrbMol-v2 proposed. It was relaxed in ωB97X-D3(BJ), in PySCF.", "cross_section": "The binary-encounter-Bethe (BEB) model of Kim and Rudd (Phys. Rev. A 50, 3954), a formula with no fitted constant, on the binding and kinetic energies of Hartree–Fock orbitals from PySCF 2.15.1. Those are in def2-TZVP. The level with the largest share (100%) of the orbital that ωB97X-D3(BJ)'s ion lacks is moved to ωB97M-V's vertical ionisation energy, as is any that lies above that, and the others keep Hartree–Fock's energies, which are often too deep. The rates depend strongly on those levels, so they're rougher than the peak. It's the total over all the ions that a collision gives, but leaves out excitation followed by autoionisation. Orbitals of like energies are listed together. Atoms beyond Ne have that basis uncontracted, and SBKJC core potentials, after Huo and Kim (Chem. Phys. Lett. 319, 576). Ionisation from those cores is left out.", "on_G₀W₀'s_levels": "The same sum, on ωB97X-D3(BJ)'s orbitals in that basis, with their binding energies from PySCF's G₀W₀ (density-fitted, by analytic continuation), and with no level moved. Each estimates a band of the photoelectron spectrum, without spin–orbit coupling, though beyond about 20 eV a real band often breaks up into satellites. Levels that DFT puts deeper than 40 eV only keep DFT's energies, and are marked so. A level's make-up is Löwdin's, in the free atoms' orbitals. Each spin has levels of its own, which only roughly stand for the ion's multiplets.", "dipole_and_polarisability": "ωB97M-V without its VV10 term, in PySCF, with all electrons in x2c-TZVPPall and diffuse functions. The polarisability is the electronic part alone, from the dipole in small static fields."}, "checks_against_measurements": ["On 1 measured peak cross section of a transition metal's compound, BEB on Hartree–Fock's levels is off by 0.30 Å² (2.0%), but that is too few to judge. BEB on G₀W₀'s levels is off by 9.7%.", "The rates, and the cross sections away from the peak, aren't checked.", "On 23 measured first photoelectron bands of transition metals' compounds (mostly closed shells), G₀W₀ is off by a mean of 0.25 eV (2.6%) and at most 0.7 eV, which passes the limit of 5% that was set beforehand. Their deeper levels aren't checked.", "On 16 measured polarisabilities (of hydrides, halides, three metallocenes and OsO4), ωB97M-V is off by a mean of 0.31 Å³ (3.6%), which passes the limit of 6% that was set beforehand, as do its trends. It had no case like this one, so this counts as unchecked."], "vertical_ionisation_energy_eV": {"ωB97M-V": 6.69, "PBE0-D3(BJ)": 6.72, "r²SCAN-D4": 6.85, "B2GP-PLYP-D3(BJ)": 6.87, "CCSD(T)": 6.71}, "Hartree–Fock_orbitals_[binding_eV,kinetic_eV,electrons]": [[7.0, 37.4, 1], [7.7, 58.2, 2], [8.0, 65.4, 1, "moved to the ionisation energy"], [9.3, 64.4, 3], [10.1, 66.4, 1], [14.0, 47.1, 2], [15.1, 50.7, 2], [15.6, 52.6, 2], [16.1, 49.9, 2], [19.1, 36.0, 4], [19.9, 67.5, 2], [33.0, 49.3, 2], [38.6, 76.6, 2], [55.4, 59.7, 3], [59.1, 59.3, 3], [83.0, 37.1, 1], [86.1, 36.9, 1], [307.5, 436.2, 2], [424.9, 601.9, 2], [559.7, 794.4, 2]], "BEB_cross_section_Å²": {"8 eV": 0.32, "10 eV": 1.24, "12 eV": 2.33, "15 eV": 3.75, "20 eV": 6.11, "30 eV": 9.59, "50 eV": 12.4, "70 eV": 13.0, "100 eV": 12.8, "200 eV": 10.4, "500 eV": 6.29, "1000 eV": 3.85}, "its_peak": {"eV": 76, "Å²": 13.1}, "BEB_rate_coefficient_for_Maxwellian_electrons_m³_per_s": {"kT = 2 eV": {"value": 1.3e-15, "with_the_methods'_highest_and_lowest_ionisation_energies": [1.3e-15, 1.3e-15]}, "kT = 3 eV": {"value": 6.5e-15, "with_the_methods'_highest_and_lowest_ionisation_energies": [6.4e-15, 6.5e-15]}, "kT = 5 eV": {"value": 2.8e-14, "with_the_methods'_highest_and_lowest_ionisation_energies": [2.8e-14, 2.8e-14]}, "kT = 10 eV": {"value": 1.1e-13, "with_the_methods'_highest_and_lowest_ionisation_energies": [1.1e-13, 1.1e-13]}}, "on_G₀W₀'s_levels": {"G₀W₀_levels_[binding_eV,kinetic_eV,electrons,make-up]": [[6.4, 63.9, 1, "100% Ru 4d"], [6.7, 38.7, 1, "47% Ru 4d, 43% Ru 5s"], [7.1, 60.7, 2, "80% Ru 4d"], [7.3, 64.2, 1, "100% Ru 4d"], [7.8, 63.0, 2, "84% Ru 4d"], [8.0, 65.6, 1, "100% Ru 4d"], [12.6, 49.7, 2, "54% N 2p"], [13.7, 51.9, 4, "64% O 2p, 30% C 2p"], [14.3, 50.9, 2, "32% N 2p, 20% O 2p"], [17.1, 66.5, 2, "44% O 2p, 24% C 2s"], [18.3, 36.8, 4, "66% N 2p, 31% H 1s"], [29.4, 50.1, 2, "60% N 2s, 35% H 1s"], [32.4, 77.7, 2, "58% O 2s"], [49.9, 60.1, 3, "99% Ru 4p", "DFT's"], [51.5, 59.9, 3, "99% Ru 4p", "DFT's"], [74.1, 37.3, 2, "97% Ru 4s", "DFT's"], [280.8, 435.4, 2, "99% C 1s", "DFT's"], [393.7, 601.4, 2, "100% N 1s", "DFT's"], [523.0, 793.7, 2, "100% O 1s", "DFT's"]], "BEB_cross_section_Å²": {"8 eV": 0.62, "10 eV": 2.12, "12 eV": 3.44, "15 eV": 5.3, "20 eV": 8.2, "30 eV": 12.0, "50 eV": 15.0, "70 eV": 15.6, "100 eV": 15.1, "200 eV": 12.1, "500 eV": 7.24, "1000 eV": 4.41}, "its_peak": {"eV": 72, "Å²": 15.6}, "BEB_rate_coefficient_for_Maxwellian_electrons_m³_per_s": {"kT = 2 eV": 2.1e-15, "kT = 3 eV": 9.7e-15, "kT = 5 eV": 3.9e-14, "kT = 10 eV": 1.4e-13}, "agreement": "Its first level, at 6.37 eV, is 4% below ωB97M-V's vertical ionisation energy without its spin–orbit shift. Its peak is 19% above that on Hartree–Fock's levels, and its rate at kT = 3 eV is 50% above theirs."}, "in_ωB97M-V": {"dipole_moment_D": 7.44, "mean_polarisability_Å³": 10.9}, "atoms_in_ωB97X-D3(BJ)_Å": "Ru 0.000 0.000 0.000; C -0.790 -0.930 1.360; O -1.295 -1.518 2.220; N 0.947 1.145 -1.676; H 0.394 1.092 -2.525; H 1.872 0.788 -1.894; H 1.051 2.128 -1.444", "run_times": ["ωB97X-D3(BJ) relaxations of a neutral species, with its vibrations, and its single points in four functionals and with spin–orbit coupling, and its ions at that structure, its Hartree–Fock orbitals and its dipole in small fields, in PySCF (7 atoms): 1,015 s on 4 vCPUs (Intel Xeon).", "ωB97X-D3(BJ) single points of a neutral and its cation, with the neutral's Hartree–Fock orbitals and G0W0 levels, in PySCF (7 atoms): 47 s on 4 vCPUs (Intel Xeon)."]}